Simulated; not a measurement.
{"formula": "Rh2SnSi", "space_group": "Pmmn", "property": "electric field gradients and quadrupole couplings", "method": {"name": "r²SCAN", "program": "dft", "known_error": "In our tests on 74 crystals, 83 quadrupole couplings of various elements lay typically 10% from the measured ones, and within 25% four times in five, though small ones can be far off."}, "notes": ["The gradients are for atoms at rest. Vzz is the tensor's principal value of largest size.", "Spin–orbit coupling is left out, which can move the gradients at and beside Sn. In our tests it moved some heavy elements' by next to nothing, and Bi's in Bi₂Se₃ by over half."], "caution": "Some of these results are doubtful; see the notes after them.", "structure": {"origin_choice": 2, "cell": {"a": 3.659, "b": 5.664, "c": 6.35}, "sites": [["Rh", "4e", 0.25, 0.0021, 0.1935], ["Sn", "2a", 0.25, 0.25, 0.5703], ["Si", "2b", 0.25, 0.75, 0.8933]], "relaxed_in": "r²SCAN", "starting_structure": "a calculated one from the Open Quantum Materials Database"}, "values": {"sites": {"Rh": {"Vzz_1e21_V_per_m2": 6.28, "asymmetry": 0.87, "Vzz_axis": "along a"}, "Sn": {"Vzz_1e21_V_per_m2": -10.9, "asymmetry": 0.82}, "Si": {"Vzz_1e21_V_per_m2": 2.4, "asymmetry": 0.33}}}, "ground_state": {"method": "r²SCAN", "program": "dft", "energy_above_hull_meV_per_atom": 0, "magnetic_order": "none"}, "notes_on_the_results": {"notes": ["By Löwdin's projections, Rh's d orbitals hold 8.46 electrons, and dxy + dx²−y² − (dxz + dyz)/2 − dz² is −0.03, with z along the axis of Vzz. These counts move charge from anions to cations, so they compare only between sites with like neighbours, and to about 0.03 electron. A positive imbalance makes Vzz more positive, but uneven p orbitals, which aren't counted, often outweigh it.", "At Sn and Si, a coarser mesh of k-points may change the gradient by up to a quarter, or by 0.04 × 10²¹ V/m² where it is small.", "Where the asymmetry is near 1, Vzz's sign and axis say little."]}, "run_times": {"this_property": ["r²SCAN single point with electric field gradients, 2 runs (8 atoms): 14 s (1,344 k-points) and 19 s (2,880 k-points) on 16 vCPUs (AMD EPYC).", "r²SCAN single point (8 atoms, 672 k-points): 28 s on 4 vCPUs (AMD EPYC).", "Together these used 11 vCPU-minutes."]}}